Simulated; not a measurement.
{"formula": "Ba3Ga4", "space_group": "Immm", "property": "electric field gradients and quadrupole couplings", "method": {"name": "r²SCAN", "program": "dft", "known_error": "In our tests on 74 crystals, none a known magnet or with a U, 83 quadrupole couplings lay typically 10% from the measured ones, but small ones can be far off, and in four salts with nearly degenerate d orbitals Fe's Mössbauer splittings were mostly 1.6 to 3 times too large."}, "notes": ["The gradients are for atoms at rest. Vzz is the tensor's principal value of largest size. A coupling is the size of eQVzz/h, for the isotope's tabulated quadrupole moment Q (Stone, IAEA, INDC(NDS)-0833, 2021). A site's number counts its element's sites in the structure's order.", "The gradients are those of the magnetic state, whose order, uneven filling of the orbitals or slight distortion can give a site a gradient or an asymmetry that the structure's symmetry forbids. Where it makes a site's atoms differ, the largest is given. An NQR line leaves out the hyperfine field of that order, which would split it."], "caution": "Some of these results are doubtful; see the notes after them.", "structure": {"cell": {"a": 4.458, "b": 5.116, "c": 20.091}, "sites": [["Ba", "2a", 0, 0, 0], ["Ba", "4j", 0.5, 0, 0.1822], ["Ga", "4i", 0, 0, 0.4351], ["Ga", "4j", 0.5, 0, 0.3716]], "relaxed_in": "r²SCAN", "starting_structure": "a calculated one from the Alexandria database"}, "values": {"sites": {"Ba1": {"Vzz_1e21_V_per_m2": -5.05, "asymmetry": 0.38, "isotope": "137Ba", "quadrupole_coupling_size_MHz": 28.8, "highest_NQR_line_MHz": 14.8}, "Ba2": {"Vzz_1e21_V_per_m2": -4.41, "asymmetry": 0.86, "isotope": "137Ba", "quadrupole_coupling_size_MHz": 25.1, "highest_NQR_line_MHz": 14.0}, "Ga1": {"Vzz_1e21_V_per_m2": -4.64, "asymmetry": 0.07, "Vzz_axis": "along a", "isotope": "69Ga", "quadrupole_coupling_size_MHz": 19.2, "highest_NQR_line_MHz": 9.6}, "Ga2": {"Vzz_1e21_V_per_m2": -3.12, "asymmetry": 0.68, "Vzz_axis": "along a", "isotope": "69Ga", "quadrupole_coupling_size_MHz": 12.9, "highest_NQR_line_MHz": 6.94}}}, "ground_state": {"method": "r²SCAN", "program": "dft", "energy_above_hull_meV_per_atom": 31, "magnetic_order": "ferromagnetic", "kind_of_order_is_decided_in_this_method": false}, "notes_on_the_results": {"notes": ["By Löwdin's projections, Ga1's p orbital along the axis of Vzz holds 0.75 electrons, and the two across it 0.72 each on average; Ga2's p orbital along the axis of Vzz holds 0.75 electrons, and the two across it 0.78 each on average. These counts move charge from anions to cations, so they compare only between sites with like neighbours, and to about 0.03 electron. In our tests an imbalance of under 0.2 electron followed the gradient poorly.", "At Ba1 and Ba2, a coarser mesh of k-points may change the gradient by up to a quarter, or by 0.04 × 10²¹ V/m² where it is small.", "Where the asymmetry is near 1, Vzz's sign and axis say little.", "The remaining notes are on the crystal's structure and ground state.", "The magnetic order is undecided, since the lowest states are too close to rank with confidence. DFT often gives a metal weak moments that the real one lacks, so this one's may not be real."]}, "run_times": {"this_property": ["r²SCAN single point with electric field gradients, 2 runs (7 atoms, spin-polarised): 46 s (784 k-points) and 99 s (1,728 k-points) on 16 vCPUs (AMD EPYC).", "r²SCAN single point (7 atoms, 384 k-points, spin-polarised): 34 s on 16 vCPUs (AMD EPYC).", "Together these used 48 vCPU-minutes."]}}